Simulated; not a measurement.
{"formula": "CuAs2O4", "space_group": "P4_2/mbc", "property": "the elastic constants, and the bulk, shear and Young's moduli", "method": {"name": "small strains, starting from the crystal as relaxed in MS2", "program": "VASP 6.6.1", "run_in": "MS2", "as_run": ["VASP strained the relaxed crystal, in MS2."], "by_quantity": ["bulk modulus: MS2, Hill's mean"], "in_general": "The cell is strained slightly along each independent direction, its atoms are relaxed, and the elastic constants are read from the stresses, in the ground state's own method and magnetic order. The moduli are Hill's means for a dense polycrystal at 0 K. They say how a perfect crystal gives at first, and nothing of when it yields or breaks. Our DFT code, VASP or ABINIT gives the forces and stresses, and our own scripts fit the constants to them. Outside our DFT code they also relax the atoms, and they correct VASP's stress for its cutoff.", "caveats": ["The moduli of chains, molecules or separate atoms can depend strongly on how dispersion forces are treated. In our tests on seven such crystals, rVV10 multiplied r²SCAN's bulk modulus by 1.0 to 2.1, most in a noble gas and least in those with hydrogen bonds."]}, "notes": ["VASP strained the relaxed crystal, in MS2.", "The moduli of chains, molecules or separate atoms can depend strongly on how dispersion forces are treated. In our tests on seven such crystals, rVV10 multiplied r²SCAN's bulk modulus by 1.0 to 2.1, most in a noble gas and least in those with hydrogen bonds."], "caution": "Some of these results are doubtful; see the notes after them.", "structure": {"cell": {"a": 8.749, "c": 5.515}, "sites": [["Cu", "4d", 0, 0.5, 0.25], ["As", "8h", 0.1578, 0.2073, 0], ["O", "8g", 0.2074, 0.7074, 0.25], ["O", "8h", 0.1233, 0.4059, 0]], "relaxed_in": "MS2", "starting_structure": "a measured one from the Crystallography Open Database"}, "values": {"bulk_modulus_in_GPa": 28, "shear_modulus_in_GPa": 15, "Young's_modulus_in_GPa": 37}, "notes_on_the_results": {"notes": ["Elastic constants in GPa (atoms relaxed under strains of about 1%, x along a and y in the plane of a and b): C₁₁ = 26.6, C₁₂ = 19.2, C₁₃ = 13.9, C₃₃ = 153, C₄₄ = 12.6, C₆₆ = 19.3.", "A polycrystal, by Hill's mean: bulk modulus 27.9 GPa, shear modulus 14.6 GPa, Young's modulus 37.3 GPa, Poisson's ratio 0.28. The crystal is so anisotropic that the mean is only a rough guide, since Reuss's and Voigt's bounds put the bulk modulus between 22.4 and 33.4 GPa and the shear modulus between 9.7 and 19.5 GPa."]}, "run_times": {"this_calculation": ["The learned potential PET-OMat, finite-difference Hessian to precondition DFT's relaxation, 5 runs (28 atoms): 15 to 18 s each on 4 vCPUs (AMD EPYC), summing to 82 s.", "VASP, MS2 relaxation in a fixed cell for the elastic constants, 4 runs (28 atoms, 54 k-points, spin-polarised): from 41 min (5 steps) to 67 min (7 steps) on 32 vCPUs, summing to 3.7 h.", "VASP, MS2 relaxation in a fixed cell for the elastic constants (28 atoms, 54 k-points, spin-polarised, 2 steps): 29 min on 16 vCPUs (AMD EPYC).", "Together these used 126 vCPU-hours."]}}